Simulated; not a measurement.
{"formula": "Ca2PbUS6", "space_group": "R3", "property": "spin–orbit splittings at the band edges", "method": {"name": "r²SCAN with spin–orbit coupling", "program": "dft", "known_error": "In our tests on 11 semiconductors with no atom heavier than tellurium, r²SCAN's split-off energies were typically 5% under the measured ones (in Carrier and Wei, arXiv:cond-mat/0403409), while its gaps are usually too narrow, and its spin splittings have had only one test against measurement (Sakano et al., arXiv:1205.3005)."}, "notes": ["The bands, and so the gap, were made self-consistent with spin–orbit coupling, with no atom moved.", "Coordinates of k are in the reciprocal axes of the conventional cell.", "The remaining notes are on the crystal's structure and ground state.", "Without spin–orbit coupling, the gap in r²SCAN+rVV10 of a compound of Pb, Bi or Po can be far wider than the real one, as it is in PbTe and Bi₂Te₃.", "With spin–orbit coupling a gap in r²SCAN+rVV10 is usually too narrow, so it needn't be nearer the real one than the gap without."], "caution": "Some of these results are doubtful; see the notes after them.", "structure": {"cell": {"a": 6.976, "c": 18.563}, "sites": [["Ca", "3a", 0, 0, 0], ["Ca", "3a", 0, 0, 0.4857], ["Pb", "3a", 0, 0, 0.2004], ["U", "3a", 0, 0, 0.686], ["S", "9b", 0.0078, 0.7178, 0.5988], ["S", "9b", 0.0106, 0.3739, 0.4263]], "relaxed_in": "r²SCAN+rVV10", "starting_structure": "a calculated one from the Alexandria database"}, "values": {"r²SCAN_gap_without_the_coupling_eV": 0.65, "r²SCAN_gap_with_the_coupling_eV": 0.44, "valence_top_at": "near k = (0, 0, 0.06)", "conduction_bottom_at": "near k = (0.04, 0.38, 1.29)", "valence_spin_splitting_meV": 12, "valence_spin_splitting_coefficient_α_eV_Å": 0.3, "conduction_spin_splitting_meV": 56, "conduction_spin_splitting_coefficient_α_eV_Å": 0.25}, "ground_state": {"method": "r²SCAN+rVV10", "program": "dft", "energy_above_hull_meV_per_atom": 109, "magnetic_order": "none"}, "notes_on_the_results": {"notes": ["r²SCAN's gap with the coupling, 0.44 eV, is well under HSE06's with spin–orbit coupling, 1.10, which can make the spin splittings many times too large.", "Without the coupling, neither edge is a threefold level that lies clear of the other bands, so no split-off energy is given.", "Spins at the valence edge: the band's two branches lie 12 meV apart. The edge lies 0.021 Å⁻¹ from Γ, where time reversal makes them meet, and 3.8 meV higher than the band there. Near Γ they part by 2αk, with a linear coefficient α of 0.30 eV Å along [0 0 1] and 0.10 across it. The spins mix Rashba's pattern with a radial one. Their component along any one axis makes up at most 83% of their squared length, with each direction of k weighted by its splitting squared. Rashba's pattern makes up 17% of the spins' squared length, with the same weights.", "Spins at the conduction edge: the band's two branches lie 56 meV apart. The edge lies 0.151 Å⁻¹ from the zone-boundary point k = (0, 0.5, 1), where time reversal makes them meet, and 22 meV lower than the band there. Near that point they part by 2αk, with a linear coefficient α of 0.25 eV Å roughly along [2 3 −1], 0.12 roughly along [1 −3 −1], and next to nothing at right angles to both. The spins point towards the point or away from it, in a radial pattern, one way where k lies roughly along [3 2 0] and the other way where it lies across that. Their component along any one axis makes up at most 75% of their squared length, with each direction of k weighted by its splitting squared. The points that are equivalent to it, or nearly, have other axes, and over them all the share is 59%. Rashba's pattern makes up 15% of the spins' squared length, with the same weights."]}, "run_times": {"this_property": ["r²SCAN single point, 2 runs (10 atoms): 13 s (50 k-points) and 25 s (162 k-points) on 4 vCPUs (Intel Xeon).", "r²SCAN single point with band energies (10 atoms, 98 k-points, bands at 91 k-points): 19 s on 16 vCPUs (Intel Xeon).", "r²SCAN single point with band energies (10 atoms, 98 k-points, bands at 25 k-points): 23 s on 4 vCPUs (Intel Xeon).", "r²SCAN+SOC single point with band energies (10 atoms, 4×4×4 k-mesh, with a search for the band edges over many further k-points): 21 s on 16 vCPUs (Intel Xeon).", "Together these used 15 vCPU-minutes."]}}